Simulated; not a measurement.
{"formula": "Er3CuGeS7", "space_group": "P6_3", "property": "effective masses", "method": {"name": "r²SCAN without spin–orbit coupling or phonons, as the bare bands' conductivity masses, averaged over each edge's carriers at 300 K", "program": "Our DFT code and BoltzTraP2 26.3.1", "known_error": "We have no test with 4f electrons in the core, and in our tests against HSE06 with spin–orbit coupling, r²SCAN's mean masses were 8% off for the electrons of 12 semiconductors and 13% off for the holes of nine, which were mostly too light."}, "notes": ["A carrier's mass is the harmonic mean over directions.", "The distance to the next band is the least at one k-point, among the states within 0.1 eV of the edge.", "Real 4f levels, which are left out, can lie within the gap, and then take the place of a band edge.", "Coordinates of k are in the reciprocal axes of the conventional cell.", "The remaining notes are on the crystal's structure and ground state.", "Er is calculated as trivalent, with its 4f electrons held in the core, so their moment and levels are left out. Its PAW file is pslibrary's, regenerated with an added f projector that was set by agreement with VASP.", "r²SCAN puts Cu's and Ag's filled d levels too high, so such a compound's gap is typically 0.6 to 1.1 eV too narrow, and can close."], "structure": {"cell": {"a": 9.706, "c": 5.886}, "sites": [["Er", "6c", 0.1407, 0.3593, 0], ["Cu", "2a", 0, 0, 0.086], ["Ge", "2b", "1/3", "2/3", 0.4199], ["S", "2b", "1/3", "2/3", 0.7938], ["S", "6c", 0.0961, 0.5735, 0.2586], ["S", "6c", 0.1068, 0.2609, 0.5589]], "relaxed_in": "r²SCAN", "starting_structure": "a calculated one from the Materials Project"}, "values": {"electron_mass_mₑ": 0.67, "electron_masses_by_direction_mₑ": {"in the ab plane": 0.96, "along c": 0.41}, "electron_density_of_states_mass_mₑ": 1.1, "effective_density_of_conduction_states_at_300_K_per_cm3": 2.8e+19, "conduction_bottom_at": "near k = (0, 0, 0.33)", "distance_to_the_next_conduction_band_eV": 0.44, "hole_mass_mₑ": 1.2, "hole_masses_by_direction_mₑ": {"in the ab plane": 0.91, "along c": 2.9}, "hole_density_of_states_mass_mₑ": 1.9, "effective_density_of_valence_states_at_300_K_per_cm3": 6.6e+19, "valence_top_at": "near k = (0, 0, 0.33)", "distance_to_the_next_valence_band_eV": 0.0}, "ground_state": {"method": "r²SCAN", "program": "our DFT code", "energy_above_hull_meV_per_atom": 0, "magnetic_order_without_4f_moments": "none"}, "run_times": {"this_property": ["Our DFT code, r²SCAN single point with band energies, 6 runs (24 atoms, 36 k-points): from 23 s (bands at 20 k-points) to 89 s (bands at 320 k-points) on 16 vCPUs (AMD EPYC), summing to 6.3 min.", "Our DFT code, r²SCAN single point with band energies (24 atoms, 36 k-points, bands at 1 k-point): 43 s on 4 vCPUs (AMD EPYC).", "BoltzTraP2, band interpolation and Boltzmann transport (24 atoms, 6 bands, 619 irreducible k-points): 13 s on 4 vCPUs (Intel Xeon).", "Together these used 1.7 vCPU-hours."]}}